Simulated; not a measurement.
{"formula": "LaZnGa4", "space_group": "Cmcm", "property": "plasma frequency and Fermi velocity", "method": {"name": "r²SCAN", "program": "The DFT code and BoltzTraP2 26.3.1", "known_error": "In our tests on 28 metals, its plasma frequencies missed the measured ones by 13% in the median and were mostly too high, most of all in the magnets Fe and FeSn, at 1.7 and 2.6 times the measured."}, "notes": ["BoltzTraP2 interpolated the bands from 7392 irreducible k-points. The sums over the Fermi surface are at 300 K, without spin–orbit coupling. The plasma frequency is Drude's, unscreened. All electrons are taken to have one mean free path λ, which isn't calculated. Correlations that make electrons heavier are left out."], "structure": {"cell": {"a": 4.304, "b": 16.438, "c": 6.68}, "sites": [["La", "4c", 0, 0.3891, 0.25], ["Zn", "4c", 0, 0.7311, 0.25], ["Ga", "4a", 0, 0, 0], ["Ga", "4c", 0, 0.5744, 0.25], ["Ga", "8f", 0, 0.1765, 0.0581]], "relaxed_in": "r²SCAN", "starting_structure": "a calculated one from the Alexandria database"}, "values": {"plasma_frequency_eV": 5.15, "rms_fermi_velocity_1e5_m_per_s": 7.38, "resistivity_times_mean_free_path_1e-16_ohm_m2": 14.8, "lowest_plasma_frequency_eV": 4.87, "highest_plasma_frequency_eV": 5.3, "resistivity_times_mean_free_path_along_best_axis_1e-16_ohm_m2": 14.1, "resistivity_times_mean_free_path_along_worst_axis_1e-16_ohm_m2": 16.2}, "ground_state": {"method": "r²SCAN", "program": "dft", "energy_above_hull_meV_per_atom": 107, "magnetic_order": "none"}, "notes_on_the_results": {"notes": ["The plasma frequency is 5.30 eV along c, 5.27 along a and 4.87 along b, with a root mean square of 5.15. On their own k-mesh, these sums have 0.37 states per eV and atom at the Fermi level.", "The resistivity times λ is 14.1 × 10⁻¹⁶ Ω m² along c, 14.3 along a and 16.2 along b, with a harmonic mean of 14.8."]}, "run_times": {"this_property": ["r²SCAN single point with band energies, 15 runs (12 atoms, 200 k-points): from 10 s (bands at 80 k-points) to 84 s (bands at 1,848 k-points) on 16 vCPUs, summing to 9.9 min.", "BoltzTraP2, band interpolation and Boltzmann transport, 5 runs (12 atoms, 7 bands): from 4 s (80 irreducible k-points) to 42 s (2,746 irreducible k-points) on 4 vCPUs (AMD EPYC), summing to 67 s.", "BoltzTraP2, band interpolation and Boltzmann transport (12 atoms, 7 bands, 7,392 irreducible k-points): 2.8 min on 32 vCPUs (AMD EPYC).", "Together these used 4.2 vCPU-hours."]}}